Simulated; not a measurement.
{"fragment": "CH3N(CH)CH", "formula": "C3H5N", "face": "IrAl(110)", "about": "Part of a network of reactions for the thermal atomic layer deposition of IrAl on itself. The slab was cut from the crystal at rev-vdW-DF2's lattice (a = 3.006 Å), and is 6.5 Å thick, with its lowest 50% of atoms held and Al and Ir outermost. In rev-vdW-DF2 it had the lowest surface energy, by only 1 to 3%, of 8 endings of 5 low-index faces that aren't polar, each in its smallest cell, at chemical potentials midway between those of the film's equilibria with its two neighbouring solids. In rev-vdW-DF2's tests of this slab with Cl, CO and an adatom, a finer k-mesh than the energies' moved an energy of adsorption by up to 0.04 eV (2.2%), a wider cell (where the site was the same) by 0.02 eV (1.0%), and more held layers by 0.08 eV (4.1%), where the percentages are of those energies' mean size.", "method": "Plane-wave PAW DFT. rev-vdW-DF2 made the structures and vibrations, from starts that learned potentials proposed, and r²SCAN+rVV10, optB88-vdW and RPBE are single points on those structures. optB88-vdW is close kin to rev-vdW-DF2, so their agreement shows little, and RPBE has no dispersion, so it binds large fragments too weakly. A star marks what is adsorbed. Each fragment is alone in its cell on a clean face, where a film that grows is crowded and rough. Energies are electronic, with no zero-point energy unless they say so. The slab is Al32Ir32, with its lowest 32 atoms held, in a cell of 1.02 nm² by 25 Å, with a dipole correction. Its k-mesh is 2×2 shifted for structures and 3×3 for energies, which are extrapolated from a Gaussian smearing of 0.2 eV. Each energy had a search for lower electronic states. rev-vdW-DF2's also tested for a magnet, and the other methods have spin only where it found one. Free molecules and solids were relaxed in rev-vdW-DF2 too, in cells and meshes of their own, and each method has one cutoff for them and the slab. Atoms count as bonded within 1.22 times the sum of their covalent radii plus 0.1 Å, and hollows of different stacking aren't told apart. Wavenumbers are with the slab held still, so by the reduced mass the stretch of a bond to one of its atoms is too low, by up to about half where that atom is much the lighter.", "search": "The learned potential PET-MAD relaxed 112 starts, which were made by docking it at random sites. It then tried 64 changes to the lowest. Another learned potential relaxed 144 more starts. DFT relaxed 2 of the proposed structures.", "known_errors": ["Against 9 binding energies of H, O and small molecules on Ru, Rh and Ir, derived from measurements, the mean absolute error was 0.33 eV (29% of the mean size) in rev-vdW-DF2, 0.49 (43%) in r²SCAN+rVV10, 0.33 (29%) in optB88-vdW and 0.29 (25%) in RPBE. In rev-vdW-DF2, all of them were too strong. RPBE's error is mostly that of NH₃ and two alkanes, which it binds too weakly or not at all. In rev-vdW-DF2, 7 differences between them of over 0.2 eV (0.61 on average) were 25% off, and 100% had the right sign. So rev-vdW-DF2 missed our pass mark (0.2 eV and 25%, with differences under 50% off and 85% right in sign). Trends between faces are barely tested. No measured case had a halogen, a precursor or a large ligand, or was on Mo or a compound.", "A random 75 early fragments were searched again, about three times as hard and from another seed. In rev-vdW-DF2 that found a state over 0.1 eV lower (3% of a mean formation energy) in 6 of them, by at most 0.8 eV. The larger ones among them had had about 50 to 65 starts on PET-MAD, where later ones have 112."], "first_starts_that_became_something_else_on_PET-MAD": {"cyclo[CHCHN(CH3)]*": 8}, "formation_energy_eV": {"reaction": "3 CH4(g) + NH3(g) → CH3N(CH)CH* + 5 H2(g)", "rev-vdW-DF2": 2.77, "r²SCAN+rVV10": 3.05, "optB88-vdW": 2.83, "RPBE": 3.98, "range": "1.21 eV, 38% of their mean size (0.28 eV without RPBE)", "signs": "agree"}, "in_rev-vdW-DF2": {"bonded": "C to 1 Ir (×2)", "bonds_to_the_slab_Å": {"C1–Ir(s)": [1.95], "C4–Ir(s)": [1.95]}, "own_bonds_Å": {"C1–H2": 1.1, "C1–N3": 1.37, "N3–C4": 1.37, "C4–H5": 1.1, "N3–C6": 1.48, "C6–H7": 1.1, "C6–H8": 1.1, "C6–H9": 1.1}, "bader_charge_e": -0.17, "bader_charges_e": {"C1": 0.25, "H2": 0.04, "N3": -1.16, "C4": 0.25, "H5": 0.04, "C6": 0.32, "H7": 0.03, "H8": 0.03, "H9": 0.03}, "work_function_eV": {"clean": 5.22, "with_it": 3.9}, "d_band_centre_of_the_bonded_atoms_when_clean_eV": -1.69, "largest_move_of_a_slab_atom_Å": 0.17, "wavenumbers_cm-1": "37 52 169 172 192 333 381 475 741 750 796 817 928 1048 1094 1148 1205 1340 1357 1423 1440 1450 2958 3006 3011 3035 3060", "poses_and_their_eV_above_it_on_the_structures_mesh": [["C to 1 Ir (×2)", 0.0], ["C to 1 Al and 1 Ir (×2)", 0.7]], "structure_Å": "C1 0.00 0.00 1.85; H2 0.49 0.68 2.56; N3 -0.70 -0.98 2.51; C4 -1.39 -1.97 1.85; H5 -1.87 -2.65 2.57; C6 -0.64 -1.02 3.99; H7 -0.51 -0.01 4.37; H8 -1.58 -1.43 4.37; H9 0.19 -1.65 4.32; Ir(s) 0.14 0.21 -0.08; Ir(s) -1.54 -2.18 -0.08"}, "run_times": ["a search for a fragment's poses with the learned potential PET-MAD (73 atoms): 308 s on 16 vCPUs (AMD EPYC).", "relaxations with a learned potential, and not DFT (73 atoms): 16 s on one shared H100.", "rev-vdW-DF2 relaxation of a slab, 3 runs (64 to 73 atoms): 18 to 92 s each on 16 vCPUs (AMD EPYC).", "rev-vdW-DF2 single point on a slab, with a search for lower electronic states, 3 runs (64 to 73 atoms): 13 to 197 s each on 16 vCPUs (AMD EPYC).", "r²SCAN+rVV10 single point on a slab, with a search for lower electronic states, 2 runs (64 to 73 atoms): 79 to 91 s each on 16 vCPUs (AMD EPYC).", "optB88-vdW single point on a slab, with a search for lower electronic states, 2 runs (64 to 73 atoms): 30 to 47 s each on 16 vCPUs (AMD EPYC).", "RPBE single point on a slab, with a search for lower electronic states, 2 runs (64 to 73 atoms): 19 to 24 s each on 16 vCPUs (AMD EPYC).", "rev-vdW-DF2 force constants of an adsorbate by finite differences in the DFT code, 2 runs (73 atoms): 343 to 354 s each on 16 vCPUs (AMD EPYC)."]}